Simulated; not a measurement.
{"formula": "Rb2PbPuBr8", "space_group": "P2/m", "property": "electric field gradients and quadrupole couplings", "method": {"name": "r²SCAN+U (U = 1 eV on Pu)", "program": "dft", "known_error": "In our tests on 74 crystals, none a known magnet or with a U, 83 quadrupole couplings lay typically 10% from the measured ones, but small ones can be far off, and in four salts with nearly degenerate d orbitals Fe's Mössbauer splittings were mostly 1.6 to 3 times too large."}, "notes": ["The gradients are for atoms at rest. Vzz is the tensor's principal value of largest size. A coupling is the size of eQVzz/h, for the isotope's tabulated quadrupole moment Q (Stone, IAEA, INDC(NDS)-0833, 2021). A site's number counts its element's sites in the structure's order.", "Spin–orbit coupling is left out, which can move the gradients at and beside Pb and Pu. In our tests it moved some heavy elements' by next to nothing, and Bi's in Bi₂Se₃ by over half.", "We haven't compared a gradient at Pb with measurement, so the known error doesn't cover it.", "The gradients are those of the magnetic state, whose order, uneven filling of the orbitals or slight distortion can give a site a gradient or an asymmetry that the structure's symmetry forbids. Where it makes a site's atoms differ, the largest is given. An NQR line leaves out the hyperfine field of that order, which would split it.", "The remaining notes are on the crystal's structure and ground state.", "Without spin–orbit coupling, the gap in r²SCAN+U of a compound of Pb, Bi or Po can be far wider than the real one, as it is in PbTe and Bi₂Te₃.", "r²SCAN+U can choose the wrong magnetic order, or give one to a crystal that really has none."], "caution": "The crystal's structure or ground state is in some doubt; see the notes after the results.", "values": {"sites": {"Rb": {"Vzz_1e21_V_per_m2": -3.58, "asymmetry": 0.38, "isotope": "87Rb", "quadrupole_coupling_size_MHz": 11.6, "highest_NQR_line_MHz": 5.92}, "Pb": {"Vzz_1e21_V_per_m2": -37.0, "asymmetry": 0.24}, "Pu": {"Vzz_1e21_V_per_m2": null}, "Br1": {"Vzz_1e21_V_per_m2": 14.8, "asymmetry": 0.0, "Vzz_axis": "towards a neighbouring Pb", "isotope": "79Br", "quadrupole_coupling_size_MHz": 110, "highest_NQR_line_MHz": 55.1}, "Br2": {"Vzz_1e21_V_per_m2": 15.0, "asymmetry": 0.21, "Vzz_axis": "towards a neighbouring Pu", "isotope": "79Br", "quadrupole_coupling_size_MHz": 112, "highest_NQR_line_MHz": 56.3}, "Br3": {"Vzz_1e21_V_per_m2": -14.5, "asymmetry": 0.75, "Vzz_axis": "at 83° to its shortest bond (to Pu)", "isotope": "79Br", "quadrupole_coupling_size_MHz": 108, "highest_NQR_line_MHz": 58.8}}}, "structure": {"cell": {"a": 6.848, "b": 9.041, "c": 8.023, "beta": 90.28}, "sites": [["Rb", "2i", 0, 0.2487, 0], ["Pb", "1g", 0.5, 0, 0.5], ["Pu", "1h", 0.5, 0.5, 0.5], ["Br", "2m", 0.2745, 0, 0.1914], ["Br", "2n", 0.2921, 0.5, 0.2067], ["Br", "4o", 0.257, 0.2761, 0.6193]], "relaxed_in": "r²SCAN+U (U = 1 eV on Pu)", "starting_structure": "a calculated one from the Alexandria database"}, "ground_state": {"method": "r²SCAN+U", "program": "dft", "energy_above_hull_meV_per_atom": 81, "magnetic_order": "ferromagnetic", "kind_of_order_is_decided_in_this_method": false}, "notes_on_the_results": {"notes": ["In 10²¹ V/m², Vzz comes out as −14.3 (asymmetry 0.52) at Pu. That isn't given as a value, since the f shell may be partly filled, and this calculation can't be relied on for which of its orbitals are filled.", "By Löwdin's projections, Br1's p orbital along the axis of Vzz holds 1.76 electrons, and the two across it 1.94 each on average; Br2's p orbital along the axis of Vzz holds 1.71 electrons, and the two across it 1.84 each on average; Br3's p orbital along the axis of Vzz holds 1.86 electrons, and the two across it 1.74 each on average. These counts move charge from anions to cations, so they compare only between sites with like neighbours, and to about 0.03 electron. In our tests an imbalance of under 0.2 electron followed the gradient poorly.", "The remaining notes are on the crystal's structure and ground state.", "The ground state's moments on plutonium are the spins alone, without the orbital moments that spin–orbit coupling brings. The real moments on plutonium, and their order, may be quite different, or they may vanish.", "The magnetic order is undecided, since the lowest states are too close to rank with confidence.", "The electrons with a U may settle in several states, and this is the lowest that a search found in this cell."]}, "run_times": {"this_property": ["r²SCAN+U single point with electric field gradients (12 atoms, 80 k-points, spin-polarised): 49 s on 16 vCPUs (Intel Xeon).", "r²SCAN+U single point (12 atoms, 80 k-points, spin-polarised): 48 s on 16 vCPUs (Intel Xeon).", "Together these used 26 vCPU-minutes."]}}